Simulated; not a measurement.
{"formula": "BaAu3P", "space_group": "Cmcm", "property": "electric field gradients and quadrupole couplings", "method": {"name": "r²SCAN", "program": "dft", "known_error": "These runs use's own PAW data, which differ from the ground state's."}, "notes": ["The gradients are for atoms at rest. Vzz is the tensor's principal value of largest size. A coupling is the size of eQVzz/h, for the isotope's tabulated quadrupole moment Q (Stone, IAEA, INDC(NDS)-0833, 2021). A site's number counts its element's sites in the structure's order.", "Spin–orbit coupling is left out, which can move the gradients at and beside Au. In our tests it moved some heavy elements' by next to nothing, and Bi's in Bi₂Se₃ by over half."], "caution": "Some of these results are doubtful; see the notes after them.", "values": {"sites": {"Ba": {"Vzz_1e21_V_per_m2": -2.99, "asymmetry": 0.07, "isotope": "137Ba", "quadrupole_coupling_size_MHz": 17.1, "highest_NQR_line_MHz": 8.55}, "Au1": {"Vzz_1e21_V_per_m2": -16.7, "asymmetry": 0.25, "Vzz_axis": "along b (towards a neighbouring P)", "isotope": "197Au", "quadrupole_coupling_size_MHz": 221, "highest_NQR_line_MHz": 112}, "Au2": {"Vzz_1e21_V_per_m2": 21.5, "asymmetry": 0.03, "Vzz_axis": "at 85° to its shortest bond (to P)", "isotope": "197Au", "quadrupole_coupling_size_MHz": 284, "highest_NQR_line_MHz": 142}, "P": {"Vzz_1e21_V_per_m2": 2.33, "asymmetry": 0.71}}}, "structure": {"cell": {"a": 6.605, "b": 10.169, "c": 6.708}, "sites": [["Ba", "4c", 0, 0.236, 0.25], ["Au", "4c", 0, 0.8712, 0.25], ["Au", "8e", 0.2819, 0, 0], ["P", "4c", 0, 0.6329, 0.25]], "relaxed_in": "r²SCAN", "starting_structure": "a calculated one from the Alexandria database"}, "ground_state": {"method": "r²SCAN", "program": "dft", "energy_above_hull_meV_per_atom": 85, "magnetic_order": "none"}, "notes_on_the_results": {"notes": ["By Löwdin's projections in the DFT code, Au1's d orbitals hold 9.67 electrons, and dxy + dx²−y² − (dxz + dyz)/2 − dz² is +0.07, with z along the axis of Vzz; Au2's d orbitals hold 9.69 electrons, and dxy + dx²−y² − (dxz + dyz)/2 − dz² is −0.03, with z along the axis of Vzz. These counts move charge from anions to cations, so they compare only between sites with like neighbours, and to about 0.03 electron. A positive imbalance makes Vzz more positive, but uneven p orbitals, which aren't counted, often outweigh it.", "The gradient at Au1 and Au2 is less sure than the known error says. Those of linear gold(I) were 11 to 38% too small, and those of square-planar gold(III) up to 1.9 mm/s off, most of all where the measured one is near zero.", "At Ba and P, a coarser mesh of k-points may change the gradient by up to a quarter, or by 0.04 × 10²¹ V/m² where it is small."]}, "run_times": {"this_property": ["r²SCAN single point with electric field gradients (10 atoms, 1,728 k-points): 2.2 min on 4 vCPUs (Intel Xeon).", "r²SCAN single point with electric field gradients on a coarser k-mesh as a check (10 atoms, 896 k-points): 97 s on 4 vCPUs (Intel Xeon).", "r²SCAN single point (10 atoms, 384 k-points): 52 s on 4 vCPUs (Intel Xeon).", "Together these used 19 vCPU-minutes."]}}